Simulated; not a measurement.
{"formula": "CaAgSb", "space_group": "Pnma", "property": "electronic permittivity and Born charges", "method": {"name": "HSE06 perturbation theory, with the ions held, on the structure from r²SCAN", "program": "dft", "known_error": "In our tests of HSE06 on 19 crystals without moments, the electronic permittivity was typically 2% from the measured one, and at worst 35% too low."}, "notes": ["The structure's stability wasn't tested in HSE06.", "The values leave out spin–orbit coupling.", "The remaining notes are on the crystal's structure and ground state.", "A real form can lie above another if it is made at high pressure or temperature. DFT can also misrank two forms, as r²SCAN puts rutile above anatase, and hcp Co above bcc."], "caution": "Some of these results are doubtful; see the notes after them.", "structure": {"cell": {"a": 7.713, "b": 4.586, "c": 8.47}, "sites": [["Ca", "4c", 0.0223, 0.25, 0.1932], ["Ag", "4c", 0.1382, 0.25, 0.5634], ["Sb", "4c", 0.2566, 0.25, 0.8847]], "relaxed_in": "r²SCAN", "starting_structure": "a measured one from the Crystallography Open Database"}, "values": {"electronic_permittivity": null, "refractive_index": null, "principal_refractive_indices": null, "birefringence": null, "reflectance_below_the_gap": null, "electronic_polarisability_Å3_per_formula_unit": null, "electronic_permittivity_tensor": null, "born_charges_e": null}, "ground_state": {"method": "r²SCAN", "program": "dft", "energy_above_hull_meV_per_atom": 7, "magnetic_order": "none"}, "notes_on_the_results": {"notes": ["The numbers that follow are only as calculated, and are too unsure to count as results. The response to a field didn't converge with the k-points of our usual mesh, and no finer one was run. The DFT code puts the error of ε∞ at 0.94.", "Electronic permittivity ε∞, with the ions held: 12.47 along a, 12.47 along b and 13.54 along c, with a mean of 12.83. Well below the gap and above the vibrations, the mean gives a refractive index of 3.581, and the birefringence is 0.149.", "Born charges in e, as means over directions: Ca +2.33, Ag +0.81, Sb −3.14.", "Where the gap without exact exchange is narrow or closed, as it is here, HSE06's electronic permittivity can be far off.", "The remaining notes are on the crystal's structure and ground state.", "The crystal lies 7 meV per atom above another structure of this formula, one built by analogy with a form of CaAgAs, in space group P-62m.", "In r²SCAN, a gap as narrow as this crystal's is often half the real one, or less."]}, "run_times": {"this_property": ["HSE06 single point (12 atoms, 45 k-points): 35 s on 16 vCPUs (AMD EPYC).", "HSE06 DFPT permittivity and Born charges with their ground state (12 atoms, 45 k-points, 896-point k-mesh for the field's response in a reduced basis, 12-point k-mesh for the exact exchange in that response): 62 min on 32 vCPUs (Intel Xeon).", "Together these used 33 vCPU-hours."]}}